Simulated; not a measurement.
{"material": "amorphous Si₅₇Hf₂₉Pb₁₄ oxide", "nominal_atomic_percent": {"Hf": 10.14, "O": 65.03, "Pb": 4.9, "Si": 19.93}, "how_its_cells_were_made": "The learned potential PET-MAD-S 1.6 cooled 6 melts of about 100 atoms (starting temperature 4300 to 4500 K) at 94 to 98 K/ps, with its pressure corrected to DFT's, to 45% of their starting temperature, and then to 300 K in a few ps. VASP, in r²SCAN+rVV10 without spin, then relaxed each glass's atoms and volume at 0 K. Springs kept the hot anions from pairing. So fast a quench leaves more disorder than a real glass has, and the composition may really crystallise or unmix.", "cell": "Number 3 of 6. One cell's values scatter about the glass's.", "atoms_in_the_cell": {"Hf": 10, "O": 65, "Pb": 5, "Si": 20}, "structure": {"method": "A learned potential's quench, last relaxed in r²SCAN+rVV10 by our DFT code.", "cubic_cell_side_angstrom": 11.248, "positions_angstrom": {"Hf": [[4.1, 2.21, 9.32], [4.13, 10.98, 1.18], [11.15, 3.86, 4.69], [5.07, 3.18, 1.1], [3.07, 7.91, 8.67], [10.62, 7.51, 3.68], [3.2, 6.82, 0.62], [1.27, 4.91, 9.19], [1.6, 3.94, 1.19], [4.63, 10.15, 4.9]], "O": [[9.09, 3.13, 2.5], [3.18, 2.59, 4.33], [5.88, 2.11, 8.55], [2.23, 11.16, 0.51], [8.98, 8.32, 4.04], [2.47, 3.45, 9.16], [8.48, 10.61, 11.21], [7.41, 1.12, 6.68], [4.18, 1.55, 2.26], [3.49, 4.52, 1.25], [2.35, 6.82, 2.5], [10.63, 7.98, 8.29], [6.29, 6.07, 5.96], [6.42, 3.44, 6.3], [1.22, 1.07, 7.09], [5.56, 8.3, 4.84], [9.72, 6.82, 10.51], [3.48, 2.32, 6.88], [5.36, 1.22, 4.8], [4.97, 3.93, 10.38], [9.11, 1.95, 0.16], [9.94, 3.56, 6.27], [1.1, 2.28, 0.25], [5.22, 4.92, 8.04], [10.63, 4.38, 8.66], [2.99, 11.14, 5.75], [5.24, 10.38, 6.87], [1.89, 6.27, 7.92], [4.07, 4.62, 5.76], [0.18, 8.6, 5.68], [4.41, 1.57, 11.15], [1.55, 3.96, 5.84], [1.72, 9.07, 7.76], [7.88, 1.73, 4.25], [6.9, 10.51, 4.75], [10.25, 1.74, 8.25], [1.32, 5.44, 11.14], [10.28, 6.75, 1.84], [4.14, 7.41, 6.86], [10.9, 0.06, 0.65], [6.91, 10.33, 9.08], [2.91, 8.98, 4.24], [10.85, 5.83, 4.68], [4.77, 10.47, 2.98], [6.58, 8.24, 7.42], [7.02, 3.39, 0.81], [4.66, 9.0, 9.09], [3.37, 0.48, 8.56], [5.84, 10.53, 0.32], [10.58, 1.86, 4.16], [10.75, 10.46, 7.5], [5.19, 7.01, 0.84], [0.71, 0.33, 9.62], [5.47, 3.43, 3.13], [6.53, 6.07, 10.02], [7.77, 6.43, 1.1], [3.86, 6.23, 9.86], [3.23, 8.9, 1.48], [8.21, 3.28, 8.21], [2.11, 7.91, 10.47], [0.77, 8.87, 2.89], [9.46, 4.54, 0.43], [9.03, 0.46, 2.35], [0.8, 3.99, 2.9], [7.19, 8.42, 10.83]], "Pb": [[0.91, 10.64, 4.61], [11.19, 8.65, 10.62], [2.22, 6.61, 5.64], [7.16, 9.0, 3.08], [8.94, 6.48, 8.42]], "Si": [[2.84, 0.79, 7.09], [8.6, 3.28, 0.96], [5.83, 9.58, 8.11], [0.98, 0.7, 11.19], [9.34, 6.14, 0.69], [6.95, 0.8, 5.15], [5.16, 5.3, 9.59], [7.0, 2.46, 7.49], [7.05, 10.02, 10.66], [5.66, 7.54, 6.26], [4.63, 2.2, 3.69], [9.2, 1.75, 3.36], [3.03, 3.37, 5.73], [2.37, 8.44, 2.79], [0.09, 0.59, 8.15], [6.62, 7.01, 0.12], [5.54, 4.75, 6.48], [9.35, 0.47, 0.75], [9.8, 3.24, 7.81], [0.16, 8.97, 7.27]]}}, "density": {"method": "The volume that VASP's r²SCAN+rVV10 gave after the learned potential's quench.", "known_error": "It was 4% from the measured density (root mean square) in 45 oxide glasses and dense films.", "g_per_cm3": 5.16}, "thermal_conductivity": {"method": "Calculated by the harmonic theory of Allen and Feldman, in r²SCAN+rVV10 without spin, by our plane-wave PAW DFT code. That relaxed the cell's atoms again at its volume, to 0.003 eV/Å, and found its force constants by perturbation theory, at 500 eV and Γ. They were interpolated to 4×4×4 wavevectors, with the long-ranged forces of the Born charges. A mode's diffusivity sums its couplings to the others by the heat flux, and we gave that sum's delta function a Gaussian's standard deviation of 1.3 meV, which is four spacings of the lower half of the modes. The modes have Bose–Einstein statistics, and the structure is frozen at every temperature. Anharmonicity, the long free paths of sound waves, any electrons' heat and a film's interfaces are left out.", "known_error": "It usually reads low, and it failed its check on films. For about 55 bulk oxide glasses at room temperature, it gave a median 0.8 of the measured value, and 0.65 to 1.1 for eight in ten. About a quarter of those were measured as diffusivities, which we multiplied by our own heat capacities. For 19 oxide and nitride films the median was 0.8 too, but that range was 0.5 to 1.6, and it predicted the changes between one laboratory's films no better than assuming none. In–Zn and In–Ga–Zn oxides read 0.45 to 0.75, and no oxide of Hf or Zr could be checked. Other temperatures are nearly unchecked, and the cold values can be much lower still, as Si₃N₄'s was at 100 K.", "at_300_k_w_per_m_k": 0.592, "along_x_y_and_z_at_300_k_w_per_m_k": [0.583, 0.602, 0.589], "by_temperature_w_per_m_k": {"100 K": 0.321, "150 K": 0.427, "200 K": 0.5, "250 K": 0.552, "300 K": 0.592, "400 K": 0.645, "500 K": 0.679, "600 K": 0.701}}, "dielectric_response": {"method": "Perturbation theory in r²SCAN+rVV10 by our DFT code, on a shifted 2×2×2 mesh, with the ions' part from the harmonic modes at Γ. One soft mode can dominate that part in a cell.", "known_error": "These weren't themselves checked against measurements. In 356 oxide cells both constants were a median 2% above those of a method in VASP, whose static constant erred by about 25% against measured oxides. That one was 1.6 to 1.8 times too high for five of nine films with much La or Zr, and only 0.4 to 0.6 of the four highest measured constants, those of Nb₂O₅, SrTa₂O₆, LaLuO₃ and a bismuth borate.", "electronic_dielectric_constant": 3.06, "static_dielectric_constant": 9.37, "mean_born_charges_e": {"Hf": 4.51, "O": -1.96, "Pb": 2.91, "Si": 3.37}}, "run_times": ["r²SCAN+rVV10 relaxation, perturbation theory with a field and Allen–Feldman sums in our DFT code (100 atoms): 601 s on 16 vCPUs (AMD EPYC)."]}